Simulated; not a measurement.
{"material": "CoGa₃ on diamond(110)", "family": "contacts to diamond", "design": {"semiconductor": "diamond", "face": "(110)", "contact": "CoGa3", "termination": null}, "name": "CoGa₃ on diamond(110)", "semiconductor": "diamond", "semiconductor_face": "(110)", "contact": "CoGa3", "contact_structure": "relaxed from COD 1536084", "contact_space_group": "P4_2/mnm", "spin": "none, so any magnetic order is left out", "terminating_element": null, "segregated_element": null, "method": "Periodic cells of alternating semiconductor and contact, each with two interfaces and its own orientation of the contact, which takes the strain. The learned potential PET-MAD chose each cell's endings and arrangement. Our DFT code then relaxed all but the semiconductor's middle in r²SCAN (PAW, 480 eV). A barrier joins r²SCAN's Fermi level to the bulk's HSE06 band edges through the electrostatic potential in that middle, with spin–orbit coupling in the valence edge. It and the interface energy are means of the cell's two interfaces. The interface energy is against the bulk semiconductor and the strained contact, whose strain energy is the learned potential's, at the chemical potentials given, which are in the middle of any range that is left free, and against the pure element for any added atoms. That with no reservoir has each cell at the potentials that favour it least, of those that the two crystals allow. A relaxation has settled once its forces are under 0.12 eV/Å and the next step promises under 0.03 eV, or once they are under 0.35 eV/Å and two steps have gained under 0.03 eV.", "check_against_measurements": {"summary": "This method failed its comparison with measurements on such contacts. Against published hole barriers of 38 contacts on bare or terminated diamond, it was 0.62 eV off (root mean square), and 0.31 eV too high on average. The difference between two contacts or terminations was 0.66 eV off, which ties with the 0.67 eV of predicting none. Compounds and interface energies are unchecked. That comparison came before terminated faces were made to keep their order, and a rerun of most of those cases was no better. The calculated gap is 5.30 eV, against a measured 5.47 (as quoted by Baumann and Nemanich, Journal of Applied Physics 83, 2072, 1998). So these values are this method's, and aren't known to be a real contact's.", "properties": {}}, "notes": ["with one cell, the barrier is that of the arrangement found, and another search could give a different one", "every interface is clean and at 0 K; the search lets the outer 3 to 4 Å of each crystal mix, which for a reactive metal can take up most or all of the contact, as that may be only 11 Å thick", "the search is short and can miss the lowest arrangement, and the barriers have no image lowering or band bending", "the k-mesh is shifted to leave out the zone's centre, so states at a band's very edge aren't sampled; a negative barrier means that the Fermi level lies in the band, and its size is rough", "VASP supplied the band edges' small steps from the k-mesh to the true extrema, and the spin–orbit shift"], "electron_barrier_eV": 4.19, "hole_barrier_eV": 1.11, "hse06_band_gap_eV": 5.3, "interface_energy_J_per_m2": 3.76, "interface_energy_with_no_reservoir_J_per_m2": 3.85, "values_are": "means over the cells", "cells_without_a_result": 0, "barrier_standard_error_eV": 0.14, "barrier_standard_error_is": "from the 0.14 eV by which such a contact's cells usually scatter", "chemical_potentials_against_the_elements_eV": {"C": 0.0, "Co": -0.39, "Ga": -0.13}, "cells": [{"contact_face": "(101)", "contact_strains_percent": [-0.2, -2.0], "area_angstrom2": 53.8, "formula": "C156Co12Ga41", "electron_barrier_eV": 4.19, "hole_barrier_eV": 1.11, "interface_energy_J_per_m2": 3.76, "rough_electron_barriers_at_the_semiconductors_upper_and_lower_faces_from_the_field_in_its_middle_eV": [4.13, 4.25], "k_mesh": [4, 4, 1], "largest_force_eV_per_angstrom": 0.292, "relaxation_settled": true, "thickest_mixed_layer_angstrom": 0.0, "contact_atoms": 53, "contact_atoms_over_3.6_angstrom_from_the_semiconductors": 39, "structure_from_the_learned_potential": {"lattice_angstrom": [[5.035, 3.561, 0.0], [-5.035, 7.121, 0.0], [-0.471, -2.644, 32.035]], "species": ["Ga", "Ga", "Ga", "Ga", "Ga", "Ga", "Co", "Co", "Ga", "Ga", "Ga", "Ga", "Ga", "C", "C", "C", "C", "C", "C", "C", "C", "C", "C", "C", "C", "C", "C", "C", "C", "C", "C", "C", "C", "C", "C", "C", "C", "C", "C", "C", "C", "C", "C", "C", "C", "C", "C", "C", "C", "C", "C", "C", "C", "C", "C", "C", "C", "C", "C", "C", "C", "C", "C", "C", "C", "C", "C", "C", "C", "C", "C", "C", "C", "C", "C", "C", "C", "C", "C", "C", "C", "C", "C", "C", "C", "C", "C", "C", "C", "C", "C", "C", "C", "C", "C", "C", "C", "C", "C", "C", "C", "C", "C", "C", "C", "C", "C", "C", "C", "C", "C", "C", "C", "C", "C", "C", "C", "C", "C", "C", "C", "C", "C", "C", "C", "C", "C", "C", "C", "C", "C", "C", "C", "C", "C", "C", "C", "C", "C", "C", "C", "C", "C", "C", "C", "C", "C", "C", "C", "C", "C", "C", "C", "C", "C", "C", "C", "C", "C", "C", "C", "C", "C", "C", "C", "C", "C", "C", "C", "Ga", "Ga", "Ga", "Ga", "Ga", "Ga", "Co", "Co", "Ga", "Ga", "Ga", "Ga", "Ga", "Ga", "Co", "Co", "Ga", "Ga", "Ga", "Ga", "Ga", "Ga", "Co", "Co", "Ga", "Ga", "Ga", "Ga", "Ga", "Ga", "Co", "Co", "Ga", "Ga", "Ga", "Ga", "Ga", "Ga", "Co", "Co"], "cartesian_positions_angstrom": [[3.258, 4.726, -10.941], [-3.349, 5.388, -10.866], [-1.103, 3.792, -10.828], [-1.051, 9.209, -10.733], [1.234, 2.184, -10.471], [-0.323, 6.4, -10.461], [-2.424, 7.436, -10.325], [1.019, 4.458, -10.291], [-4.004, 7.412, -8.416], [1.522, 7.39, -8.39], [2.558, 4.186, -8.345], [-1.354, 7.484, -8.283], [-0.155, 4.138, -8.285], [3.729, 5.378, -6.957], [1.244, 1.81, -6.954], [0.036, 9.771, -6.969], [-1.245, 8.948, -6.944], [2.51, 2.653, -6.953], [-0.027, 2.632, -6.95], [-1.225, 5.362, -6.912], [2.476, 6.213, -6.919], [-3.749, 5.372, -6.924], [-2.485, 6.182, -6.903], [0.01, 6.213, -6.876], [1.244, 5.374, -6.848], [3.758, 4.446, -5.702], [0.005, 0.015, -5.708], [1.261, 0.898, -5.69], [-2.506, 7.132, -5.675], [2.508, 3.552, -5.675], [-1.252, 8.036, -5.667], [-2.525, 3.573, -5.666], [-0.014, 3.543, -5.662], [1.268, 8.012, -5.667], [-1.258, 4.435, -5.661], [0.003, 7.155, -5.66], [1.244, 4.426, -5.651], [0.004, 9.803, -4.42], [3.77, 5.332, -4.412], [2.52, 2.667, -4.408], [2.512, 6.226, -4.408], [-2.518, 6.233, -4.402], [1.259, 1.778, -4.408], [-0.008, 2.661, -4.407], [-3.778, 5.344, -4.408], [0.002, 6.235, -4.404], [-1.251, 8.907, -4.405], [-1.256, 5.341, -4.404], [1.254, 5.332, -4.398], [-2.518, 7.121, -3.147], [1.259, 8.011, -3.147], [2.518, 3.561, -3.147], [-3.777, 8.011, -3.147], [0.0, 3.561, -3.147], [3.777, 4.451, -3.147], [0.0, 7.121, -3.147], [-1.259, 4.451, -3.147], [0.0, 0.0, -3.147], [-1.259, 8.011, -3.147], [-2.518, 3.561, -3.147], [1.259, 4.451, -3.147], [-1.259, 8.902, -1.888], [-2.518, 6.231, -1.888], [3.777, 5.341, -1.888], [2.518, 2.67, -1.888], [1.259, 5.341, -1.888], [0.0, 2.67, -1.888], [-3.777, 5.341, -1.888], [0.0, 6.231, -1.888], [1.259, 1.78, -1.888], [0.0, 9.792, -1.888], [-1.259, 5.341, -1.888], [2.518, 6.231, -1.888], [0.0, 0.0, -0.629], [-1.259, 8.011, -0.629], [0.0, 3.561, -0.629], [3.777, 4.451, -0.629], [-2.518, 3.561, -0.629], [1.259, 4.451, -0.629], [-2.518, 7.121, -0.629], [1.259, 8.011, -0.629], [2.518, 3.561, -0.629], [1.259, 0.89, -0.629], [0.0, 7.121, -0.629], [-1.259, 4.451, -0.629], [1.259, 1.78, 0.629], [0.0, 9.792, 0.629], [1.259, 5.341, 0.629], [0.0, 2.67, 0.629], [-1.259, 5.341, 0.629], [2.518, 6.231, 0.629], [-1.259, 8.902, 0.629], [-2.518, 6.231, 0.629], [-1.259, 1.78, 0.629], [2.518, 2.67, 0.629], [-3.777, 5.341, 0.629], [0.0, 6.231, 0.629], [2.518, 3.561, 1.888], [1.259, 0.89, 1.888], [-2.518, 3.561, 1.888], [1.259, 4.451, 1.888], [0.0, 7.121, 1.888], [-1.259, 4.451, 1.888], [0.0, 0.0, 1.888], [-1.259, 8.011, 1.888], [0.0, 3.561, 1.888], [3.777, 4.451, 1.888], [-2.518, 7.121, 1.888], [1.259, 8.011, 1.888], [-1.259, 1.78, 3.147], [2.518, 2.67, 3.147], [-1.259, 5.341, 3.147], [2.518, 6.231, 3.147], [-3.777, 5.341, 3.147], [0.0, 6.231, 3.147], [1.259, 1.78, 3.147], [0.0, 9.792, 3.147], [1.259, 5.341, 3.147], [0.0, 2.67, 3.147], [-1.259, 8.902, 3.147], [-2.518, 6.231, 3.147], [2.51, 3.562, 4.397], [-1.26, 4.453, 4.405], [1.254, 8.018, 4.404], [-1.263, 8.02, 4.402], [1.252, 4.451, 4.401], [-2.521, 3.565, 4.399], [-0.006, 7.128, 4.392], [3.77, 4.454, 4.409], [-2.517, 7.122, 4.409], [-0.003, 3.556, 4.403], [-0.004, 0.009, 4.408], [-3.775, 8.009, 4.416], [-0.001, 6.243, 5.648], [-3.781, 5.358, 5.659], [2.512, 2.676, 5.657], [1.252, 5.342, 5.65], [2.511, 6.235, 5.656], [-1.258, 5.347, 5.663], [-1.268, 8.907, 5.659], [3.768, 5.34, 5.671], [-2.519, 6.237, 5.671], [-0.005, 2.661, 5.665], [-0.009, 9.806, 5.673], [1.257, 1.777, 5.682], [1.268, 8.02, 6.9], [0.002, 7.139, 6.907], [2.52, 3.569, 6.909], [1.248, 4.432, 6.9], [-2.526, 3.582, 6.91], [-0.017, 3.559, 6.91], [-1.266, 8.006, 6.904], [-1.256, 4.437, 6.923], [3.769, 4.459, 6.95], [-2.506, 7.115, 6.957], [5.037, 3.576, 6.988], [-3.769, 8.004, 7.006], [0.012, 6.211, 8.126], [1.247, 5.366, 8.118], [-1.27, 8.901, 8.143], [2.528, 2.664, 8.159], [2.476, 6.236, 8.159], [-3.75, 5.356, 8.162], [-1.21, 5.347, 8.17], [-0.027, 2.663, 8.19], [-0.002, 9.713, 8.185], [3.73, 5.404, 8.198], [-2.467, 6.174, 8.209], [1.251, 1.875, 8.218], [2.7, 4.168, 9.545], [-1.371, 7.425, 9.574], [1.395, 7.434, 9.576], [-0.026, 4.168, 9.608], [0.228, 9.951, 10.19], [1.028, 1.656, 10.406], [-0.011, 7.942, 11.558], [1.55, 3.759, 11.577], [1.438, 6.086, 11.871], [-2.018, 9.008, 12.07], [-1.419, 6.124, 12.028], [3.73, 4.513, 12.074], [-0.664, 3.578, 12.422], [-4.065, 6.42, 12.704], [-2.75, 4.492, 13.029], [0.742, 1.642, 12.996], [1.64, 3.657, 14.002], [0.068, 7.782, 13.988], [2.405, 6.328, 14.527], [-2.694, 8.108, 14.547], [-1.945, 5.478, 14.971], [-0.435, 1.24, 14.971], [-1.036, 7.455, 16.036], [2.426, 4.564, 16.038], [0.32, 5.493, 16.38], [-1.199, 9.76, 16.343], [1.078, 8.142, 16.722], [1.081, 2.794, 16.74], [-1.664, 2.982, 17.165], [-3.223, 7.219, 17.135], [-0.299, 1.048, 17.445], [-1.844, 5.284, 17.433], [-0.947, 7.307, 18.498], [2.518, 4.421, 18.515], [-0.346, 9.981, 18.987], [-0.212, 4.786, 19.055], [0.54, 2.017, 19.407], [-3.04, 4.846, 19.385], [1.374, 4.03, 20.568], [-0.171, 8.252, 20.501]]}, "structure_relaxed_in_r2scan": {"lattice_angstrom": [[5.035, 3.561, 0.0], [-5.035, 7.121, 0.0], [-0.467, -2.7, 31.992]], "species": ["Ga", "Ga", "Ga", "Ga", "Ga", "Ga", "Co", "Co", "Ga", "Ga", "Ga", "Ga", "Ga", "C", "C", "C", "C", "C", "C", "C", "C", "C", "C", "C", "C", "C", "C", "C", "C", "C", "C", "C", "C", "C", "C", "C", "C", "C", "C", "C", "C", "C", "C", "C", "C", "C", "C", "C", "C", "C", "C", "C", "C", "C", "C", "C", "C", "C", "C", "C", "C", "C", "C", "C", "C", "C", "C", "C", "C", "C", "C", "C", "C", "C", "C", "C", "C", "C", "C", "C", "C", "C", "C", "C", "C", "C", "C", "C", "C", "C", "C", "C", "C", "C", "C", "C", "C", "C", "C", "C", "C", "C", "C", "C", "C", "C", "C", "C", "C", "C", "C", "C", "C", "C", "C", "C", "C", "C", "C", "C", "C", "C", "C", "C", "C", "C", "C", "C", "C", "C", "C", "C", "C", "C", "C", "C", "C", "C", "C", "C", "C", "C", "C", "C", "C", "C", "C", "C", "C", "C", "C", "C", "C", "C", "C", "C", "C", "C", "C", "C", "C", "C", "C", "C", "C", "C", "C", "C", "C", "Ga", "Ga", "Ga", "Ga", "Ga", "Ga", "Co", "Co", "Ga", "Ga", "Ga", "Ga", "Ga", "Ga", "Co", "Co", "Ga", "Ga", "Ga", "Ga", "Ga", "Ga", "Co", "Co", "Ga", "Ga", "Ga", "Ga", "Ga", "Ga", "Co", "Co", "Ga", "Ga", "Ga", "Ga", "Ga", "Ga", "Co", "Co"], "cartesian_positions_angstrom": [[3.302, 4.768, -10.862], [-3.339, 5.416, -10.822], [-1.066, 3.816, -10.788], [-1.089, 9.261, -10.705], [1.253, 2.18, -10.418], [-0.322, 6.37, -10.412], [-2.396, 7.429, -10.291], [1.069, 4.45, -10.27], [-4.013, 7.426, -8.409], [1.714, 7.458, -8.397], [2.618, 4.157, -8.345], [-1.302, 7.452, -8.258], [-0.104, 4.159, -8.262], [3.729, 5.38, -6.946], [1.244, 1.813, -6.945], [0.036, 9.757, -6.963], [-1.248, 8.946, -6.937], [2.509, 2.646, -6.95], [-0.03, 2.628, -6.94], [-1.233, 5.355, -6.882], [2.472, 6.212, -6.91], [-3.741, 5.364, -6.917], [-2.484, 6.184, -6.883], [-0.011, 6.214, -6.865], [1.232, 5.364, -6.858], [3.768, 4.438, -5.702], [0.009, 0.004, -5.703], [1.259, 0.888, -5.687], [-2.502, 7.146, -5.67], [2.515, 3.553, -5.676], [-1.246, 8.034, -5.66], [-2.524, 3.57, -5.66], [-0.007, 3.54, -5.655], [1.267, 8.013, -5.661], [-1.254, 4.422, -5.657], [0.005, 7.153, -5.659], [1.248, 4.423, -5.654], [-0.002, 9.794, -4.415], [3.775, 5.333, -4.415], [2.513, 2.669, -4.408], [2.515, 6.222, -4.407], [-2.516, 6.238, -4.406], [1.259, 1.778, -4.412], [-0.005, 2.657, -4.404], [-3.772, 5.354, -4.406], [-0.001, 6.232, -4.403], [-1.26, 8.911, -4.404], [-1.259, 5.344, -4.404], [1.254, 5.338, -4.399], [-2.518, 7.121, -3.147], [1.259, 8.011, -3.147], [2.518, 3.561, -3.147], [-3.777, 8.011, -3.147], [0.0, 3.561, -3.147], [3.777, 4.451, -3.147], [0.0, 7.121, -3.147], [-1.259, 4.451, -3.147], [0.0, 0.0, -3.147], [-1.259, 8.011, -3.147], [-2.518, 3.561, -3.147], [1.259, 4.451, -3.147], [-1.259, 8.902, -1.888], [-2.518, 6.231, -1.888], [3.777, 5.341, -1.888], [2.518, 2.67, -1.888], [1.259, 5.341, -1.888], [0.0, 2.67, -1.888], [-3.777, 5.341, -1.888], [0.0, 6.231, -1.888], [1.259, 1.78, -1.888], [0.0, 9.792, -1.888], [-1.259, 5.341, -1.888], [2.518, 6.231, -1.888], [0.0, 0.0, -0.629], [-1.259, 8.011, -0.629], [0.0, 3.561, -0.629], [3.777, 4.451, -0.629], [-2.518, 3.561, -0.629], [1.259, 4.451, -0.629], [-2.518, 7.121, -0.629], [1.259, 8.011, -0.629], [2.518, 3.561, -0.629], [1.259, 0.89, -0.629], [0.0, 7.121, -0.629], [-1.259, 4.451, -0.629], [1.259, 1.78, 0.629], [0.0, 9.792, 0.629], [1.259, 5.341, 0.629], [0.0, 2.67, 0.629], [-1.259, 5.341, 0.629], [2.518, 6.231, 0.629], [-1.259, 8.902, 0.629], [-2.518, 6.231, 0.629], [-1.259, 1.78, 0.629], [2.518, 2.67, 0.629], [-3.777, 5.341, 0.629], [0.0, 6.231, 0.629], [2.518, 3.561, 1.888], [1.259, 0.89, 1.888], [-2.518, 3.561, 1.888], [1.259, 4.451, 1.888], [0.0, 7.121, 1.888], [-1.259, 4.451, 1.888], [0.0, 0.0, 1.888], [-1.259, 8.011, 1.888], [0.0, 3.561, 1.888], [3.777, 4.451, 1.888], [-2.518, 7.121, 1.888], [1.259, 8.011, 1.888], [-1.259, 1.78, 3.147], [2.518, 2.67, 3.147], [-1.259, 5.341, 3.147], [2.518, 6.231, 3.147], [-3.777, 5.341, 3.147], [0.0, 6.231, 3.147], [1.259, 1.78, 3.147], [0.0, 9.792, 3.147], [1.259, 5.341, 3.147], [0.0, 2.67, 3.147], [-1.259, 8.902, 3.147], [-2.518, 6.231, 3.147], [2.518, 3.558, 4.402], [-1.257, 4.445, 4.403], [1.257, 8.008, 4.398], [-1.254, 8.013, 4.401], [1.26, 4.445, 4.396], [-2.517, 3.559, 4.406], [-0.001, 7.119, 4.401], [3.777, 4.447, 4.409], [-2.514, 7.126, 4.41], [0.003, 3.554, 4.406], [0.001, 0.003, 4.416], [-3.775, 8.008, 4.418], [0.001, 6.224, 5.652], [-3.776, 5.351, 5.654], [2.525, 2.668, 5.661], [1.258, 5.335, 5.649], [2.518, 6.222, 5.661], [-1.262, 5.343, 5.66], [-1.258, 8.901, 5.662], [3.779, 5.339, 5.67], [-2.52, 6.231, 5.669], [0.004, 2.652, 5.666], [-0.002, 9.795, 5.679], [1.268, 1.777, 5.687], [1.272, 8.01, 6.895], [0.007, 7.142, 6.893], [2.519, 3.57, 6.908], [1.25, 4.429, 6.9], [-2.52, 3.575, 6.912], [-0.009, 3.556, 6.907], [-1.26, 7.998, 6.909], [-1.251, 4.433, 6.921], [3.769, 4.458, 6.95], [-2.508, 7.117, 6.95], [5.034, 3.576, 6.987], [-3.775, 8.0, 7.004], [0.007, 6.219, 8.108], [1.24, 5.359, 8.112], [-1.267, 8.906, 8.138], [2.534, 2.668, 8.155], [2.471, 6.229, 8.154], [-3.75, 5.351, 8.153], [-1.214, 5.348, 8.16], [-0.021, 2.661, 8.181], [0.0, 9.705, 8.164], [3.732, 5.408, 8.203], [-2.472, 6.176, 8.202], [1.259, 1.875, 8.211], [2.754, 4.155, 9.549], [-1.395, 7.411, 9.565], [1.397, 7.403, 9.562], [-0.012, 4.189, 9.588], [0.25, 9.855, 10.165], [1.062, 1.679, 10.35], [-0.025, 7.906, 11.521], [1.564, 3.76, 11.554], [1.423, 6.07, 11.839], [-1.999, 9.013, 12.081], [-1.397, 6.097, 12.033], [3.678, 4.495, 12.191], [-0.67, 3.559, 12.373], [-4.1, 6.388, 12.682], [-2.748, 4.48, 12.995], [0.738, 1.611, 12.926], [1.566, 3.644, 13.992], [0.074, 7.707, 13.944], [2.408, 6.302, 14.486], [-2.698, 8.09, 14.513], [-1.944, 5.444, 14.949], [-0.414, 1.25, 14.955], [-1.039, 7.438, 16.01], [2.428, 4.544, 16.005], [0.328, 5.472, 16.384], [-1.189, 9.744, 16.292], [1.073, 8.13, 16.721], [1.08, 2.784, 16.744], [-1.669, 2.955, 17.166], [-3.223, 7.192, 17.117], [-0.295, 1.022, 17.431], [-1.838, 5.253, 17.421], [-0.944, 7.299, 18.471], [2.505, 4.363, 18.509], [-0.334, 9.976, 19.012], [-0.229, 4.821, 19.132], [0.587, 1.998, 19.397], [-3.032, 4.826, 19.385], [1.392, 4.007, 20.604], [-0.152, 8.196, 20.478]]}}], "notes_on_the_results": {"notes": ["the search could add or remove atoms at the chemical potentials given, as if from a reservoir, and the interface energy includes what that gained; had the two crystals been their only source, with pure elements left over, the same cells would give 3.85 J/m², or less if those elements reacted in turn"]}, "run_times": ["structure search with the learned potential PET-MAD, 2 runs (209 to 214 atoms): 1,333 to 1,380 s each on 16 vCPUs (AMD EPYC, Intel Xeon).", "r²SCAN relaxation in our DFT code (209 atoms): 358 s on 16 vCPUs (AMD EPYC).", "r²SCAN single point in our DFT code (209 atoms): 1,375 s on 16 vCPUs (AMD EPYC)."]}